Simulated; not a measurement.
{"property": "core-level binding energies and their shifts (XPS)", "surface": "amorphous Al₂O₃ with 7.2 F per nm²", "species": "XeF2 (xenon difluoride), adsorbed whole. 1 of its F is bonded to 1 Al of the surface.", "structure_from": "r²SCAN+rVV10 in our DFT code relaxed it, after a search with a learned potential. It's the lowest structure found in which the adsorbate stays whole, but the search also met a lower product of a reaction. In that functional it lies at -1.41 eV from the clean slab and the free adsorbate.", "series": ["Core levels after adsorption of fluorinating gases on amorphous Al₂O₃ with 7.2 F per nm², changing the gas"], "slab": "The slab was cut from a glass that the learned potential PET-MAD-S 1.6 quenched from the melt, and that r²SCAN+rVV10 relaxed to zero stress. Its lower part is held, and carries three split water molecules. That potential placed the water, and annealed the slab, and r²SCAN+rVV10 then chose among several forms. The top's F atoms took the places of the hydroxyls from four split water molecules. Here its cell has 36 Al, 53 O, 10 F, 6 H and Xe in all, on 1.11 nm², which makes 0.90 of the added species per nm². This is one patch of 1.1 nm² of one glass, whose sites differ from each other and from other patches'. The clean face is metastable, as a rearranged form of a slab of 103 atoms lies about 1.2 eV lower in r²SCAN+rVV10.", "definition": "A binding energy is the energy that takes one electron out of that atom's core shell, with the other electrons relaxed and the nuclei held, as in the main line of an X-ray photoelectron spectrum (XPS). It counts from the clean face's vacuum level, with the substrate's own lines held where they are on the clean face, as spectra are aligned in practice. A measured spectrum counts from the sample's Fermi level, and so lies several eV lower, so it's the distances between the lines here, the substrate's included, that compare with one. A shift is this line less the other, so that a positive one is a higher binding energy. Its initial-state part is the change in the depth of the shell's Kohn–Sham level without a hole, and its final-state part is the rest, which is negative where the hole is better screened. Satellites, multiplets and vibrations are left out.", "method": "Plane-wave PAW DFT in VASP 6.6.1, in r²SCAN, HSE06 and PBEsol, all on that one structure, with a cutoff of 450 eV, real-space projectors, Gaussian smearing of 0.05 eV, the Γ point, and the Coulomb kernel cut off across the vacuum. The PAW files are Al_GW, O, F, H and Xe_GW. Each energy is the difference of two self-consistent total energies, with and without the hole (ΔSCF). The hole is spherical and has no spin, and the rest of the core is frozen. The runs have no spin. The electron leaves the slab. Our own classical correction turns the thin slab, with a hole in every cell, into a thick solid with one hole. It treats the hole as a charge in a layered dielectric (after Komsa and Pasquarello, Phys. Rev. Lett. 110, 095505, 2013), whose permittivity is the slab's own answer to a field in r²SCAN. With a hole the bands' fillings are held, with few or no empty bands, so VASP's warnings of too few bands and of their order are expected. The energy is minimised until a step gains under 3 meV, or for at most 16 steps (twice, if those still gain over 30), in PBEsol from the ground state's orbitals, and then in each other functional from the last one's. That aims at the state which grows out of the ground state, though where the hole pulls an empty level down, electrons can drift into it. Charges are Bader's, from critic2, and count the hole's own. They're only a rough guide to a shift, since a hole makes its atom's basin swell, and the border between two atoms of one element moves easily. So a species' gain of Bader electrons overstates what the hole draws from the slab, most of all where its atom is bonded to the surface. A bond here is a distance within about 0.4 Å of the sum of two covalent radii.", "scale": "The calculation gives only differences, so each functional is made to match one measured line of each element, which no shift depends on: F 1s at 694.31 eV in HF gas (as given by Beach, 1985); Xe 3d5/2 at 676.7 eV in Xe gas (as given by Schippers et al., 2014); Al 2p3/2 at 72.7 eV from the Fermi level in aluminium (as given by Preobrajenski et al., 2021), with HSE06 made to match r²SCAN on AlCl3 gas instead; O 1s at 539.9 eV in H2O gas (as given by Ozaki et al., 2016). ", "known_errors": "Our lab check was on OH, water and small molecules on oxides, half of them on TiO₂. r²SCAN missed 14 measured shifts between two lines of one element in one sample by 0.30 eV on average, or 11% of their mean size (HSE06 by 0.31 eV and PBEsol by 0.29 eV), and by 1.1 at most, and had the right sign in 14 of the 14 of 0.2 eV or more. It missed 4 distances between lines of unlike elements by 0.34 eV on average, or 0.16% (HSE06 by 0.26 eV and PBEsol by 0.53 eV), and by 0.5 at most. That met our own marks. It had no case like this one, with such a species on this sort of substrate, so these values' errors may be larger. The scale of Al is set in a metallic crystal, and carries over to other materials less well. On such scales r²SCAN's binding energies of gases were off from measurements by -0.1 to +0.1 eV for Sn, -1.2 to -0.3 eV for Ti, -1.1 to -0.3 eV for Cr, +0.3 to +0.4 eV for Fe and +0.2 to +0.9 eV for Co (at most 0.3%), and no other element was tested. A distance between such a line and another element's has that error too, and shifts between like compounds should be surer. On the molecules by which we chose the PAW files, r²SCAN's shifts differed on average from those of all-electron PySCF, whose whole core relaxes, by 0.03 eV for F (3%; 8 molecules; 0.01 eV in the final-state part alone), 0.04 eV for Xe (1%; 2 molecules; 0.05 eV in the final-state part alone), 0.15 eV for Al (6%; 6 molecules; 0.09 eV in the final-state part alone) and 0.03 eV for O (2%; 8 molecules; 0.05 eV in the final-state part alone). In tests on a few insulators and semiconductors, a line moved by 0.03 eV on average and 0.16 at most with the holes twice as far apart, at the same coverage (21 holes, in PBEsol); by 0.03 eV on average and 0.10 at most with a thicker slab (9 holes, in PBEsol); by 0.01 eV on average and 0.08 at most with a finer k-mesh (15 holes, in PBEsol); by 0.03 eV on average and 0.13 at most with a cutoff of 600 eV and exact projectors (9 holes, in r²SCAN). Between our thin slabs of one compound, the distance of the substrate's own lines from each other varies by up to about 0.4 eV (0.7 in SrTiO₃). No shift of a surface species from a free molecule was checked against measurements, and such a one also has the error of the face's vacuum level. The lines are for this coverage, and include the field of the species in the other cells. In three PBEsol tests outside metals, a quarter of the coverage moved a line by 0.14 to 0.37 eV, or 14 to 27% of the species' change to the vacuum level. A line also depends on its structure: bonds 0.02 Å shorter moved one molecule's Hf 4f by 0.22 eV.", "substrate": {"about": "Its own lines are of a hole on one atom near the clean slab's middle, which is only 5 Å under its outermost atoms, moved by their initial-state shifts to the mean of that element's atoms there.", "binding_energy_eV": {"Al 2p3/2": {"r²SCAN": 81.18, "HSE06": 81.2, "PBEsol": 80.92}, "O 1s": {"r²SCAN": 537.72, "HSE06": 537.72, "PBEsol": 537.74}}, "standard_deviation_of_those_atoms'_levels_in_r²SCAN_eV": {"Al": 0.41, "O": 0.36}, "electronic_permittivity_in_the_slab's_middle_in_r²SCAN": 2.7, "change_of_the_vacuum_level_from_the_clean_face's_in_r²SCAN_eV": -0.85}, "lines": [{"line": "F 1s", "atom": "F1", "which_is": "F in XeF2, bonded to Xe, and to Al of the surface", "atoms_like_it_with_itself": 1, "bond_lengths_ang": {"Xe": [2.17], "surface Al": [1.85]}, "height_over_the_clean_face's_outermost_heavy_atom_ang": 0.0, "rerun": "So r²SCAN and HSE06 were run again from r²SCAN's own ground state, which stops sooner, with less of that transfer, and those are the values here. Where a transfer is real, the first value may be the better one. PBEsol's correction for the images takes the new dipole too. At first r²SCAN gave 692.43 eV.", "doubt": "Its energy was slow to settle, probably as electrons drifted into a level that the hole pulls down. So every functional's value may include some or all of that transfer, and a measured line may be split, or lie higher. ", "binding_energy_eV": {"r²SCAN": 692.72, "HSE06": 692.67, "PBEsol": 692.68}, "shifts": [{"from": "free XeF2's F bonded to Xe", "eV": {"r²SCAN": 1.38, "HSE06": 1.45, "PBEsol": 1.22}, "initial-state_part_in_r²SCAN_eV": 2.17, "final-state_part_in_r²SCAN_eV": -0.79}], "in_r²SCAN": {"bader_charge_without_and_with_the_hole_e": [-0.72, -0.03], "species'_gain_of_bader_electrons_with_the_hole": 0.18, "correction_for_the_hole's_images_already_included_eV": 2.98}}, {"line": "Xe 3d5/2", "atom": "Xe2", "which_is": "Xe in XeF2, bonded to 2 F", "atoms_like_it_with_itself": 1, "bond_lengths_ang": {"F": [1.93, 2.17]}, "height_over_the_clean_face's_outermost_heavy_atom_ang": 0.9, "binding_energy_eV": {"r²SCAN": null, "HSE06": null, "PBEsol": null}}, {"line": "F 1s", "atom": "F3", "which_is": "F in XeF2, bonded to Xe", "atoms_like_it_with_itself": 1, "bond_lengths_ang": {"Xe": [1.93]}, "height_over_the_clean_face's_outermost_heavy_atom_ang": 1.8, "rerun": "So r²SCAN and HSE06 were run again from r²SCAN's own ground state, which stops sooner, with less of that transfer, and those are the values here. Where a transfer is real, the first value may be the better one. PBEsol's correction for the images takes the new dipole too. At first r²SCAN gave 691.69 eV.", "doubt": "Its energy was slow to settle, probably as electrons drifted into a level that the hole pulls down. So every functional's value may include some or all of that transfer, and a measured line may be split, or lie higher. ", "binding_energy_eV": {"r²SCAN": 692.15, "HSE06": 692.24, "PBEsol": 691.98}, "shifts": [{"from": "free XeF2's F bonded to Xe", "eV": {"r²SCAN": 0.81, "HSE06": 1.02, "PBEsol": 0.51}, "initial-state_part_in_r²SCAN_eV": 2.36, "final-state_part_in_r²SCAN_eV": -1.55}], "in_r²SCAN": {"bader_charge_without_and_with_the_hole_e": [-0.52, 0.06], "species'_gain_of_bader_electrons_with_the_hole": 0.48, "correction_for_the_hole's_images_already_included_eV": 2.97}}, {"line": "Al 2p3/2", "atom": "Al4", "which_is": "surface Al bonded to 4 O and F, and to F of the species", "atoms_like_it_with_itself": 1, "bond_lengths_ang": {"O": [1.83, 1.87, 1.94, 2.1], "F": [1.83], "species F": [1.85]}, "height_over_the_clean_face's_outermost_heavy_atom_ang": -1.7, "binding_energy_eV": {"r²SCAN": 81.93, "HSE06": 81.92, "PBEsol": 81.61}, "shifts": [{"from": "the substrate's own line", "eV": {"r²SCAN": 0.75, "HSE06": 0.72, "PBEsol": 0.69}, "initial-state_part_in_r²SCAN_eV": 0.57, "final-state_part_in_r²SCAN_eV": 0.18}], "in_r²SCAN": {"bader_charge_without_and_with_the_hole_e": [2.53, 3.0], "correction_for_the_hole's_images_already_included_eV": 2.74}}], "agreement_of_the_functionals": {"shifts_whose_sign_they_agree_on": 3, "shifts_whose_sign_they_disagree_on": 0, "their_mean_span": "0.27 eV, or 28% of the shifts' mean size"}, "clean_face's_top_atoms'_binding_energies_in_r²SCAN_eV": ["F bonded to 2 Al, 0.0 Å deep: 692.31", "F bonded to 2 Al, 1.3 Å deep: 693.33", "Al bonded to 2 F and 2 O, 1.0 Å deep: 81.18", "Al bonded to 2 F and 2 O, 2.4 Å deep: 81.94", "F bonded to Al, 0.5 Å deep: 690.53", "F bonded to Al, 1.5 Å deep: 691.86", "Al bonded to 2 F and 3 O, 1.5 Å deep: 81.08", "Al bonded to F and 4 O, 2.0 Å deep: 82.10", "Al bonded to 4 O and 2 F, 2.7 Å deep: 81.97", "Al bonded to 4 O, 2.9 Å deep: 80.53", "Al bonded to 4 O, 2.7 Å deep: 81.53"], "structure": {"about": "In Å, with z along the outward normal. The atoms with lines are numbered, and the rest of the species and the slab's nearest atoms follow.", "cell_ang": [[10.363, 0.0, 0.0], [-0.074, 10.699, 0.0], [0.0, 0.0, 23.0]], "atoms": ["F1 0.00 0.00 0.00", "Xe2 -0.33 1.94 0.91", "F3 -0.68 3.61 1.81", "Al4 0.51 -0.16 -1.77", "F 1.87 0.97 -1.29", "O -0.98 -1.14 -2.17", "O 1.57 -1.69 -1.74", "O -0.67 1.29 -2.33", "O 1.46 0.12 -3.62", "Al -2.00 0.17 -2.78", "Al 2.39 -1.50 -3.43", "Al 2.81 1.17 -2.81", "F 1.10 4.11 -0.41", "Al -0.52 -2.62 -2.97", "Al -0.09 2.70 -3.20", "O 0.90 -2.54 -4.04", "O 3.77 -0.35 -2.68", "O 1.69 2.73 -3.21", "Al 2.27 -3.16 -1.00"]}, "run_times": ["the ground state of a slab in VASP, in PBEsol and then r²SCAN and then HSE06, with its answer to a field (106 atoms): 831 s on 16 vCPUs (AMD EPYC).", "a core hole of a slab in VASP, in PBEsol and then r²SCAN and then HSE06, 4 runs (106 atoms): 558 to 954 s each on 16 vCPUs (AMD EPYC).", "a core hole of a slab in VASP, in r²SCAN and then HSE06, 2 runs (106 atoms): 619 to 684 s each on 16 vCPUs (AMD EPYC, Intel Xeon)."]}